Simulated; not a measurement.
{"formula": "GeSi2O6", "space_group": "C2/c", "property": "effective masses", "method": {"name": "r²SCAN without spin–orbit coupling or phonons, as the bare bands' conductivity masses, averaged over each edge's carriers at 300 K", "program": "The DFT code and BoltzTraP2 26.3.1"}, "notes": ["A carrier's mass is the harmonic mean over directions.", "The distance to the next band is the least at one k-point, among the states within 0.1 eV of the edge.", "Coordinates of k are in the reciprocal axes of the conventional cell.", "The remaining notes are on the crystal's structure and ground state.", "The gap in r²SCAN is typically 20 to 30% too narrow, by our tests."], "caution": "Some of these results are doubtful; see the notes after them.", "structure": {"cell": {"a": 10.458, "b": 10.708, "c": 5.206, "beta": 120.45}, "sites": [["Ge", "4e", 0, 0.2083, 0.25], ["Si", "8f", 0.2111, 0.4201, 0.2918], ["O", "8f", 0.1147, 0.1154, 0.5543], ["O", "8f", 0.1092, 0.2965, 0.1541], ["O", "8f", 0.1734, 0.4812, 0.5297]], "relaxed_in": "r²SCAN", "starting_structure": "a calculated one from the Alexandria database"}, "values": {"electron_mass_mₑ": 0.56, "electron_masses_by_direction_mₑ": {"normal to the bc plane": 0.51, "along b": 0.55, "along c": 0.64}, "electron_density_of_states_mass_mₑ": 0.56, "effective_density_of_conduction_states_at_300_K_per_cm3": 1e+19, "conduction_bottom_at": "Γ", "distance_to_the_next_conduction_band_eV": 1.95, "hole_mass_mₑ": 3.4, "hole_masses_by_direction_mₑ": {"at 9° from the normal to the bc plane": 2.1, "along b": 4.3, "at 9° from c": 5.2}, "hole_density_of_states_mass_mₑ": 3.2, "effective_density_of_valence_states_at_300_K_per_cm3": 1.4e+20, "valence_top_at": "zone-boundary point k = (0, 1, 0)", "distance_to_the_next_valence_band_eV": 0.18}, "ground_state": {"method": "r²SCAN", "program": "dft", "energy_above_hull_meV_per_atom": 42, "magnetic_order": "none"}, "notes_on_the_results": {"notes": ["The remaining notes are on the crystal's structure and ground state.", "The crystal's relaxation moved far from the starting structure."], "on_the_method": {"known_error": "We have no test on bands as narrow as its holes', whose masses depend strongly on the functional, and whose real carriers often hop as small polarons, while in our tests the electrons' masses of 12 semiconductors were 8% off HSE06's."}}, "run_times": {"this_property": ["r²SCAN single point with band energies, 5 runs (18 atoms, 45 k-points): from 7 s (bands at 72 k-points) to 21 s (bands at 320 k-points) on 16 vCPUs (AMD EPYC), summing to 81 s.", "BoltzTraP2, band interpolation and Boltzmann transport (18 atoms, 5 bands, 475 irreducible k-points): 7 s on 4 vCPUs (AMD EPYC).", "Together these used 22 vCPU-minutes."]}}